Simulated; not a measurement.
{"fragment": "cyclo[CCCHCHCH]", "formula": "C5H3", "face": "CoAl(110)", "about": "Part of a network of reactions for the thermal atomic layer deposition of CoAl on itself. The slab was cut from the crystal at rev-vdW-DF2's lattice (a = 2.839 Å), and is 6.2 Å thick, with its lowest 50% of atoms held and Al and Co outermost. It's the face that NiAl and RhAl have lowest in rev-vdW-DF2, and its surface energy is 5% above that of CoAl's own lowest, (210), at the middle of the film's range of chemical potentials. In rev-vdW-DF2's tests of this slab with Cl, CO and an adatom, a finer k-mesh than the energies' moved an energy of adsorption by up to 0.02 eV (0.8%), a wider cell (where the site was the same) by 0.006 eV (0.3%), and more held layers by 0.04 eV (1.9%), where the percentages are of those energies' mean size. The clean slab has no moment in rev-vdW-DF2, but r²SCAN+rVV10 has a magnetic state that is 41 meV an atom lower, which isn't used.", "method": "Plane-wave PAW DFT. rev-vdW-DF2 made the structures and vibrations, from starts that learned potentials proposed, and r²SCAN+rVV10, optB88-vdW and RPBE are single points on those structures. optB88-vdW is close kin to rev-vdW-DF2, so their agreement shows little, and RPBE has no dispersion, so it binds large fragments too weakly. A star marks what is adsorbed. Each fragment is alone in its cell on a clean face, where a film that grows is crowded and rough. Energies are electronic, with no zero-point energy unless they say so. The slab is Al32Co32, with its lowest 32 atoms held, in a cell of 0.91 nm² by 25 Å, with a dipole correction. Its k-mesh is 2×2 shifted for structures and 3×3 shifted for energies, which are extrapolated from a Gaussian smearing of 0.2 eV. Each energy had a search for lower electronic states. rev-vdW-DF2's also tested for a magnet, and the other methods have spin only where it found one. Free molecules and solids were relaxed in rev-vdW-DF2 too, in cells and meshes of their own, and each method has one cutoff for them and the slab. Atoms count as bonded within 1.22 times the sum of their covalent radii plus 0.1 Å, and hollows of different stacking aren't told apart. Wavenumbers are with the slab held still, so by the reduced mass the stretch of a bond to one of its atoms is too low, by up to about half where that atom is much the lighter.", "search": "The learned potential PET-MAD relaxed 112 starts, which were made by docking it at random sites. It then tried 96 changes to the lowest. Another learned potential relaxed 144 more starts. DFT relaxed 3 of the proposed structures.", "known_errors": ["Against 9 binding energies of H, O and small molecules on Ru, Rh and Ir, derived from measurements, the mean absolute error was 0.33 eV (29% of the mean size) in rev-vdW-DF2, 0.49 (43%) in r²SCAN+rVV10, 0.33 (29%) in optB88-vdW and 0.29 (25%) in RPBE. In rev-vdW-DF2, all of them were too strong. RPBE's error is mostly that of NH₃ and two alkanes, which it binds too weakly or not at all. In rev-vdW-DF2, 7 differences between them of over 0.2 eV (0.61 on average) were 25% off, and 100% had the right sign. So rev-vdW-DF2 missed our pass mark (0.2 eV and 25%, with differences under 50% off and 85% right in sign). Trends between faces are barely tested. No measured case had a halogen, a precursor or a large ligand, or was on Mo or a compound.", "A random 75 early fragments were searched again, about three times as hard and from another seed. In rev-vdW-DF2 that found a state over 0.1 eV lower (3% of a mean formation energy) in 6 of them, by at most 0.8 eV. The larger ones among them had had about 50 to 65 starts on PET-MAD, where later ones have 112."], "first_starts_that_became_something_else_on_PET-MAD": {"CHCHCCC* + H*": 1, "CCHCCC* + 2 H*": 1}, "formation_energy_eV": {"reaction": "5 CH4(g) → cyclo[CCCHCHCH]* + 8.5 H2(g)", "rev-vdW-DF2": 5.87, "r²SCAN+rVV10": 6.5, "optB88-vdW": 5.86, "RPBE": 7.27, "range": "1.41 eV, 22% of their mean size (0.64 eV without RPBE)", "signs": "agree"}, "in_rev-vdW-DF2": {"bonded": "C to 2 Al and 1 Co (×2)", "bonds_to_the_slab_Å": {"C1–Co(s)": [1.95], "C1–Al(s)": [2.15, 2.15], "C2–Co(s)": [1.95], "C2–Al(s)": [2.15, 2.15]}, "own_bonds_Å": {"C1–C2": 1.53, "C2–C3": 1.43, "C3–H4": 1.09, "C3–C5": 1.4, "C5–H6": 1.09, "C1–C7": 1.43, "C5–C7": 1.4, "C7–H8": 1.09}, "bader_charge_e": -1.59, "bader_charges_e": {"C1": -0.8, "C2": -0.8, "C3": -0.03, "H4": 0.04, "C5": -0.03, "H6": 0.04, "C7": -0.03, "H8": 0.04}, "work_function_eV": {"clean": 5.0, "with_it": 4.75}, "d_band_centre_of_the_bonded_atoms_when_clean_eV": -0.72, "largest_move_of_a_slab_atom_Å": 0.07, "wavenumbers_cm-1": "71 97 139 291 294 298 565 576 714 755 778 815 881 890 1042 1067 1105 1161 1251 1390 1401 3106 3124 3132", "poses_and_their_eV_above_it_on_the_structures_mesh": [["C to 2 Al and 1 Co (×2)", 0.0], ["C to 1 Al and 2 Co (×2)", 0.25], ["C to 1 Al and 2 Co (×2)", 0.26]], "structure_Å": "C1 0.00 0.00 1.33; C2 1.26 -0.88 1.33; C3 1.57 -1.10 2.71; H4 2.41 -1.69 3.06; C5 0.63 -0.44 3.51; H6 0.63 -0.44 4.60; C7 -0.31 0.22 2.71; H8 -1.15 0.81 3.06; Al(s) -0.23 -1.65 -0.03; Al(s) 1.48 0.77 -0.03; Co(s) -1.02 0.72 -0.18; Co(s) 2.27 -1.60 -0.18"}, "run_times": ["a search for a fragment's poses with the learned potential PET-MAD (72 atoms): 498 s on 16 vCPUs (AMD EPYC).", "relaxations with a learned potential, and not DFT (72 atoms): 36 s on one shared H100.", "rev-vdW-DF2 relaxation of a slab, 4 runs (64 to 72 atoms): 17 to 254 s each on 16 vCPUs (AMD EPYC).", "rev-vdW-DF2 single point on a slab, with a search for lower electronic states, 3 runs (64 to 72 atoms): 11 to 425 s each on 16 vCPUs (AMD EPYC).", "r²SCAN+rVV10 single point on a slab, with a search for lower electronic states, 2 runs (64 to 72 atoms): 66 to 134 s each on 16 vCPUs (AMD EPYC).", "optB88-vdW single point on a slab, with a search for lower electronic states, 2 runs (64 to 72 atoms): 23 to 57 s each on 16 vCPUs (AMD EPYC).", "RPBE single point on a slab, with a search for lower electronic states, 2 runs (64 to 72 atoms): 18 to 34 s each on 16 vCPUs (AMD EPYC).", "rev-vdW-DF2 force constants of an adsorbate by finite differences in the DFT code, 2 runs (72 atoms): 318 to 335 s each on 16 vCPUs (AMD EPYC)."]}